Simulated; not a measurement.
{"formula": "CaMgSi2O6", "space_group": "C2/c", "property": "point defect", "of": {"defect": "P on Si's site"}, "method": {"name": "r²SCAN supercell at one k-point, searched from several starting structures in PBEsol, corrected for its size, and set against HSE06's band edges", "program": "VASP 6.6.1, with our DFT code for the band edges and the permittivity, and pydefect 0.10.1 for the correction"}, "notes": ["Charges from +1 to −1 were calculated, in a supercell of 60 atoms whose images lie 9.6 Å apart. There, at one mean-value k-point, away from Γ, VASP relaxed twelve defect structures with PBEsol, and then, with r²SCAN, the best at each charge that the defect held. A relaxation stops, often at its first step in the second functional, once it is predicted to gain under 4 meV more in the first or 8 meV in the second, and that gain is counted. One that runs out of steps may have up to 50 meV left. The size correction (after Kumagai and Oba) uses a static permittivity of 6.0 to 7.0 by axis.", "The remaining notes are on the crystal's structure and ground state.", "The gap in r²SCAN is typically 20 to 30% too narrow, by our tests."], "caution": "Some of these results are doubtful; see the notes after them.", "structure": {"cell": {"a": 10.012, "b": 9.699, "c": 5.505, "beta": 110.84}, "sites": [["Ca", "4e", 0, 0.107, 0.25], ["Mg", "4e", 0, 0.7601, 0.25], ["Si", "8f", 0.1996, 0.417, 0.1987], ["O", "8f", 0.1143, 0.2751, 0.1114], ["O", "8f", 0.1272, 0.096, 0.6861], ["O", "8f", 0.1547, 0.4882, 0.4315]], "relaxed_in": "r²SCAN", "starting_structure": "a calculated one from the Materials Project"}, "values": {"host_band_gap_eV": 6.5, "stable_charges": [1, -1], "transition_levels": [{"charges": "+1/-1", "above_valence_band_eV": 4.34, "below_conduction_band_eV": 2.16}], "formation_energy_with_fermi_level_at_valence_band_top_eV": {"+1": -2.97, "0": 2.25, "-1": 5.71}, "formation_energy_with_fermi_level_in_mid_gap_eV": 0.28, "growth_for_these_energies": {"favours_the_defect": "most", "chemical_potentials_from_elements_at_0_K_eV": {"P": 0.0, "Si": -1.53}, "in_equilibrium_with": ["the phases into which the crystal would decompose, in its place", "elemental P", "solid CaSiO₃ from the Materials Project", "solid SiO₂ from the Materials Project", "solid Ca₃(PO₄)₂ from the Materials Project"]}}, "ground_state": {"method": "r²SCAN", "program": "our DFT code", "energy_above_hull_meV_per_atom": 80, "magnetic_order": "none"}, "notes_on_the_results": {"notes": ["Aligned by the mean electrostatic potential, HSE06's valence-band top lies 0.84 eV below r²SCAN's, and its conduction-band bottom 0.30 eV above r²SCAN's, whose gap is 5.36 eV with the supercell's settings. Unless it is said below, a deep level stays put while those edges move, so its depth changes by that edge's shift.", "The level (+1/−1) takes more than one electron at once (negative U), and there the charge 0 lies 0.87 eV higher.", "At a charge of +1, it has 4 O at 1.52 to 1.57 Å, where Si had 4 O at 1.60 to 1.66 Å. At a charge of −1, it has 3 O at 1.58 to 1.73 Å, where Si had 4 O at 1.60 to 1.66 Å (of which 1 O is now 2.70 Å away), and one O atom has moved 1.3 Å away from the defect's site.", "These energies put the crystal 65 meV per atom above its competing phases of other formulas, so it is taken as level with them, which narrows the chemical potentials' range or fixes them.", "At a charge of −1 at least one starting structure didn't settle, or rearranged the whole cell, and is left out.", "O₂ is taken as no richer than at 1000 K and 1 bar, and all else is at 0 K. With the Fermi level less than 2.97 eV above the valence-band top, or less than 0.79 eV below the conduction-band bottom, its energy is below zero, so it would form until it had pushed the Fermi level back. No growth is in equilibrium with so unstable a crystal. Its own atoms' chemical potentials are on average 0.06 eV higher than those that are used, and one element's may be many times that, which would shift the formation energies, but not the levels.", "Only the nearest neighbours are listed, so longer bonds may be left out. HSE06 often makes so wide a gap too narrow, by a few tenths of an eV or, in the widest, by over 2 eV, so levels may lie further from one edge or both than is given, and one just inside the true gap may be missed. The edges' error also passes into the formation energies of charged states, and of those with a shallow or localised carrier.", "The remaining notes are on the crystal's structure and ground state.", "The crystal lies 80 meV per atom above another structure of this formula, a measured one (COD 1000007) in space group C2/c too but with its atoms arranged differently."], "on_the_method": {"known_error": "Twenty donors' levels were 0.15 eV from measured ones on average, but the seven deeper than 0.1 eV were 0.4 off and the worst 1.4; formation energies were 0.5 eV off for Schottky and Frenkel pairs, nearly all in halides, and a like calculation of neutral oxygen vacancies was 0.8 eV off."}}, "run_times": {"this_property": ["Our DFT code, r²SCAN single point (20 atoms, 36 k-points): 12 s on 4 vCPUs (AMD EPYC).", "Our DFT code, HSE06 single point with band energies (20 atoms, 24 k-points, bands at 1 k-point): 49 s on 16 vCPUs (AMD EPYC).", "Our DFT code, r²SCAN single point with band energies (20 atoms, 75 k-points, bands at 4 k-points): 17 s on 4 vCPUs (AMD EPYC).", "Our DFT code, r²SCAN DFPT Γ-point phonons, permittivity and Born charges with their ground state (20 atoms, 36 k-points, further k-points of its own for the field's response): 26 s on 16 vCPUs (AMD EPYC).", "pydefect, finite-size charge corrections, 11 runs: 2 to 3 s each on 4 vCPUs (AMD EPYC), summing to 32 s.", "Its runs, timed or not, include those on the perfect crystal, and any on an element, but not those behind its hull of competing phases."]}}